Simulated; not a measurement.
{"formula": "Zn2MnTe3", "space_group": "Cc", "property": "magnetic ground state among collinear orders", "method": {"name": "r²SCAN+rVV10", "program": "dft", "known_error": "On insulators without a U in our tests, it told rightly whether a magnet has a net moment or is an antiferromagnet in 124 of 135, missed measured ordered moments by 0.4 μB on average, and gave an order to 9 of 22 that really have none. Its competing phases and elements may have used one too. Put on one zero, their energies agreed within 0.13 meV per atom in nine of ten, but about one magnetic run in fifty ended in another state."}, "notes": ["The moments are spins alone, and a site's is that within a sphere whose radius is about 0.4 of its atom's shortest bond.", "The values with spin–orbit coupling rest on a further run, with no atom moved and the spins started along c. All the others leave it out.", "Without a U, the gap in r²SCAN+rVV10 of a compound with moments on an open d shell can be several times too narrow.", "With spin–orbit coupling a gap in r²SCAN+rVV10 is usually too narrow, so it needn't be nearer the real one than the gap without."], "caution": "Some of these results are doubtful; see the notes after them.", "values": {"magnetic_order": "antiferromagnetic", "kind_of_order_is_decided_in_this_method": true, "net_moment_μB_per_formula_unit": 0.0, "site_moments_μB": {"Mn": [4.33, -4.33]}, "with_spin_orbit": {"sizes_of_spin_moments_μB": {"Mn": 4.33}}, "without_it_on_the_same_k_points": {"sizes_of_spin_moments_μB": {"Mn": 4.33}}, "list_of_orders": [{"order": "the ground state's order (spins opposed in all of the Mn–Mn pairs at 4.36 Å and half at 6.14 Å)", "energy_meV_per_magnetic_atom": -41}, {"order": "spins opposed in all of the Mn–Mn pairs at 4.36 Å and none at 6.14 Å", "energy_meV_per_magnetic_atom": -38}, {"order": "spins opposed in all of the Mn–Mn pairs at 4.36 Å and all at 6.14 Å", "energy_meV_per_magnetic_atom": -37}, {"order": "spins opposed in half of the Mn–Mn pairs at 4.36 Å and half at 6.14 Å", "energy_meV_per_magnetic_atom": -24}, {"order": "parallel spins", "energy_meV_per_magnetic_atom": 0}]}, "structure": {"cell": {"a": 7.538, "b": 13.063, "c": 7.5, "beta": 109.34}, "sites": [["Zn", "4a", 0, 0.0835, 0], ["Zn", "4a", 0.0001, 0.2474, 0.5004], ["Mn", "4a", 0.0005, 0.4164, 0.9994], ["Te", "4a", 0.1189, 0.0822, 0.3727], ["Te", "4a", 0.1285, 0.2463, 0.8737], ["Te", "4a", 0.1296, 0.4122, 0.3808]], "relaxed_in": "r²SCAN+rVV10", "starting_structure": "a calculated one from the Alexandria database"}, "ground_state": {"method": "r²SCAN+rVV10", "program": "dft", "energy_above_hull_meV_per_atom": 17}, "notes_on_the_results": {"notes": ["By their coarse meshes of k-points, the list's energies can be several meV off.", "Spins are opposed in all of the Mn–Mn pairs at 4.34 Å and in half at 6.15 Å. The spins form alternating (1 1 −2) layers, 3.6 Å apart.", "This is the lowest state found from nine collinear starts. The list's distances and energies, per Mn, are from rougher runs with fewer k-points, on the structure relaxed from parallel spins. With the two compared states relaxed and with the full k-points, this state lies 41 meV per Mn below parallel spins. The list leaves out further states, from −24 up.", "The ground state's band edges weren't searched for again with spin–orbit coupling, so its gap with that may be too wide."]}}